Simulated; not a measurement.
{"formula": "Mn5SiB2", "space_group": "I4/mcm", "property": "vacancy", "of": {"defect": "B vacancy", "charge": 0}, "method": {"name": "r²SCAN supercell, relaxed in a fixed cell", "program": "dft", "known_error": "In 25 pure metals the vacancy's energy was 0.3 eV from the measured one on average and up to 1.1 eV off; no alloy or metallic compound was checked, and of magnetic compounds only two oxides, whose O vacancies were 0.3 and 0.9 eV too high."}, "notes": ["It is in a ferromagnetic supercell of 80 atoms that repeats every 10.2 Å.", "In the compound the chemical potential of B is at most its element's, and wherever it is lower, the vacancy costs less by as much.", "The remaining notes are on the crystal's structure and ground state.", "r²SCAN can give a metal moments that are too large, or that the real one lacks, and can choose the wrong order."], "structure": {"cell": {"a": 5.585, "c": 10.398}, "sites": [["Mn", "4c", 0, 0, 0], ["Mn", "16l", 0.1698, 0.6698, 0.1363], ["Si", "4a", 0, 0, 0.25], ["B", "8h", 0.3816, 0.8816, 0]], "relaxed_in": "r²SCAN", "starting_structure": "a calculated one from the Materials Project"}, "values": {"formation_energy_with_its_atom_put_in_its_element_eV": 2.04, "the_same_with_no_atom_moved_eV": 2.21, "element_as": "α-rhombohedral B (space group R-3m)", "change_of_net_moment_muB": -0.3}, "ground_state": {"method": "r²SCAN", "program": "dft", "energy_above_hull_meV_per_atom": 28, "magnetic_order": "ferromagnetic"}, "notes_on_the_results": {"notes": ["Relaxing moves the nearest atoms: 1 B by 0.10 Å outwards; 8 Mn by between 0.07 Å inwards and 0.06 Å outwards.", "A learned potential (PET-OMat) gave DFT its first guess, and found no other low minimum by pushing the atoms around this vacancy."]}, "run_times": {"this_property": ["The learned potential PET-OMat, relaxations of a supercell with a vacancy (79 atoms, 1 defect position): 29 s on 16 vCPUs (AMD EPYC).", "r²SCAN relaxation in a fixed cell, 2 runs (3×3×3 k-mesh, spin-polarised): 4.4 min (79 atoms, 5 steps) and 5.8 min (80 atoms, 4 steps) on 16 vCPUs.", "r²SCAN single point, 2 runs (spin-polarised): 2.5 min (16 atoms, 960 k-points) and 2.5 min (79 atoms, 3×3×3 k-mesh) on 16 vCPUs (AMD EPYC).", "r²SCAN single point (16 atoms, 135 k-points, spin-polarised): 23 s on 4 vCPUs (AMD EPYC).", "r²SCAN single point (79 atoms, 192 k-points, spin-polarised): 6.2 min on 32 vCPUs (AMD EPYC).", "Together these used 7.5 vCPU-hours.", "Its runs, timed or not, include those on the perfect crystal, but not any shared ones behind its element's energy."]}}